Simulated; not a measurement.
{"material": "amorphous Zr₇₆Hf₁₄Ta₁₀ oxide", "nominal_atomic_percent": {"Hf": 4.59, "O": 67.21, "Ta": 3.28, "Zr": 24.92}, "how_its_cells_were_made": "The learned potential PET-MAD-S 1.6 cooled 6 melts of about 100 atoms (starting temperature 3800 to 4200 K) at 83 to 93 K/ps, with its pressure corrected to DFT's, to 45% of their starting temperature, and then to 300 K in a few ps. VASP, in r²SCAN+rVV10 without spin, then relaxed each glass's atoms and volume at 0 K. Springs kept the hot anions from pairing. So fast a quench leaves more disorder than a real glass has, and the composition may really crystallise or unmix.", "cell": "Number 5 of 6. One cell's values scatter about the glass's.", "atoms_in_the_cell": {"Hf": 5, "O": 65, "Ta": 2, "Zr": 25}, "structure": {"method": "A learned potential's quench, last relaxed in r²SCAN+rVV10 by our DFT code.", "cubic_cell_side_angstrom": 10.611, "positions_angstrom": {"Hf": [[7.9, 5.98, 1.24], [6.36, 4.49, 4.4], [2.54, 5.1, 2.29], [10.55, 9.68, 7.25], [10.23, 4.54, 4.04]], "O": [[8.78, 9.83, 9.81], [9.99, 3.18, 2.52], [6.18, 9.97, 9.81], [0.4, 0.47, 8.66], [3.8, 2.89, 10.03], [2.94, 8.69, 8.21], [8.01, 0.82, 4.13], [3.3, 2.05, 5.17], [6.45, 2.2, 9.25], [3.05, 3.51, 7.56], [5.66, 9.79, 6.67], [9.02, 2.13, 9.45], [6.52, 4.85, 0.01], [10.34, 0.1, 3.61], [8.27, 3.74, 4.37], [5.65, 4.54, 8.2], [1.03, 8.75, 5.82], [6.06, 2.04, 6.53], [4.28, 7.82, 10.6], [8.96, 4.41, 0.12], [3.91, 3.7, 2.87], [7.34, 9.07, 4.81], [5.19, 8.3, 2.75], [3.39, 5.94, 8.79], [3.95, 5.14, 0.66], [5.31, 0.3, 4.26], [7.17, 2.56, 1.07], [0.6, 3.53, 6.22], [1.82, 6.97, 1.05], [2.37, 5.66, 6.05], [8.98, 8.3, 7.19], [2.65, 0.78, 2.93], [9.26, 5.72, 2.7], [2.01, 9.51, 0.25], [9.84, 5.84, 5.7], [0.58, 3.44, 8.9], [10.01, 9.19, 1.53], [4.17, 7.44, 5.73], [8.62, 5.88, 8.45], [7.22, 10.48, 1.67], [4.3, 10.0, 1.18], [1.4, 8.6, 3.1], [6.76, 6.22, 5.38], [4.0, 0.63, 8.83], [0.97, 6.08, 3.53], [0.73, 0.73, 6.18], [6.98, 7.33, 10.36], [9.37, 1.15, 1.1], [8.88, 3.57, 7.4], [1.31, 1.47, 0.31], [9.57, 6.92, 0.33], [6.43, 5.13, 2.53], [5.5, 7.29, 8.08], [0.97, 5.99, 8.84], [3.25, 9.24, 4.32], [0.23, 8.55, 9.06], [3.38, 6.69, 3.18], [8.85, 0.46, 6.95], [4.61, 1.72, 1.51], [9.56, 8.02, 3.97], [1.39, 4.23, 0.78], [6.08, 2.67, 3.41], [4.56, 4.41, 5.45], [7.67, 7.88, 2.11], [1.63, 3.85, 3.92]], "Ta": [[2.49, 3.71, 5.64], [4.25, 1.64, 3.47]], "Zr": [[10.57, 7.34, 2.15], [4.84, 9.28, 8.4], [5.2, 8.83, 4.67], [4.82, 2.43, 8.08], [2.22, 7.39, 4.8], [3.27, 0.85, 0.18], [10.3, 5.11, 7.56], [3.16, 8.49, 1.98], [7.75, 3.86, 9.12], [7.59, 0.85, 10.41], [1.42, 10.48, 4.4], [5.21, 6.18, 9.83], [7.09, 0.49, 5.89], [4.44, 5.86, 6.92], [2.35, 4.28, 9.55], [5.33, 3.61, 1.32], [8.81, 7.79, 9.32], [8.16, 2.25, 2.8], [6.14, 8.88, 1.03], [2.04, 7.64, 9.58], [0.1, 10.36, 0.02], [10.26, 2.0, 7.53], [10.35, 2.95, 0.45], [8.43, 7.36, 5.47], [8.65, 9.66, 3.06]]}}, "density": {"method": "The volume that VASP's r²SCAN+rVV10 gave after the learned potential's quench.", "known_error": "It was 4% from the measured density (root mean square) in 45 oxide glasses and dense films.", "g_per_cm3": 6.36}, "thermal_conductivity": {"method": "Calculated by the harmonic theory of Allen and Feldman, in r²SCAN+rVV10 without spin, by our plane-wave PAW DFT code. That relaxed the cell's atoms again at its volume, to 0.003 eV/Å, and found its force constants by perturbation theory, at 500 eV and Γ. They were interpolated to 4×4×4 wavevectors, with the long-ranged forces of the Born charges. A mode's diffusivity sums its couplings to the others by the heat flux, and we gave that sum's delta function a Gaussian's standard deviation of 1.2 meV, which is four spacings of the lower half of the modes. The modes have Bose–Einstein statistics, and the structure is frozen at every temperature. Anharmonicity, the long free paths of sound waves, any electrons' heat and a film's interfaces are left out.", "known_error": "It usually reads low, and it failed its check on films. For about 55 bulk oxide glasses at room temperature, it gave a median 0.8 of the measured value, and 0.65 to 1.1 for eight in ten. About a quarter of those were measured as diffusivities, which we multiplied by our own heat capacities. For 19 oxide and nitride films the median was 0.8 too, but that range was 0.5 to 1.6, and it predicted the changes between one laboratory's films no better than assuming none. In–Zn and In–Ga–Zn oxides read 0.45 to 0.75, and no oxide of Hf or Zr could be checked. Other temperatures are nearly unchecked, and the cold values can be much lower still, as Si₃N₄'s was at 100 K.", "at_300_k_w_per_m_k": 0.976, "along_x_y_and_z_at_300_k_w_per_m_k": [1.0, 1.02, 0.909], "by_temperature_w_per_m_k": {"100 K": 0.446, "150 K": 0.646, "200 K": 0.795, "250 K": 0.901, "300 K": 0.976, "400 K": 1.07, "500 K": 1.12, "600 K": 1.15}}, "dielectric_response": {"method": "Perturbation theory in r²SCAN+rVV10 by our DFT code, on a shifted 2×2×2 mesh, with the ions' part from the harmonic modes at Γ. One soft mode can dominate that part in a cell.", "known_error": "These weren't themselves checked against measurements. In 356 oxide cells both constants were a median 2% above those of a method in VASP, whose static constant erred by about 25% against measured oxides. That one was 1.6 to 1.8 times too high for five of nine films with much La or Zr, and only 0.4 to 0.6 of the four highest measured constants, those of Nb₂O₅, SrTa₂O₆, LaLuO₃ and a bismuth borate.", "electronic_dielectric_constant": 4.72, "static_dielectric_constant": 22.2, "mean_born_charges_e": {"Hf": 5.13, "O": -2.59, "Ta": 6.4, "Zr": 5.19}}, "run_times": ["r²SCAN+rVV10 relaxation, perturbation theory with a field and Allen–Feldman sums in our DFT code (97 atoms): 531 s on 16 vCPUs (AMD EPYC)."]}